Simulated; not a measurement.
{"formula": "AlVSbO6", "space_group": "P4_2nm", "property": "effective masses", "method": {"name": "r²SCAN+U without spin–orbit coupling or phonons, as the bare bands' conductivity masses, averaged over each edge's carriers at 300 K", "program": "The DFT code and BoltzTraP2 26.3.1"}, "notes": ["A carrier's mass is the harmonic mean over directions.", "The distance to the next band is the least at one k-point, among the states within 0.1 eV of the edge.", "The moments are held in their order, which a real crystal may have lost at 300 K. Another order, even of nearly the same energy, can halve or double a heavy mass.", "These masses can depend strongly on the U, and with the same U two codes differed by a quarter in one of our tests. Real carriers in such a crystal may hop as small polarons, which are left out.", "Coordinates of k are in the reciprocal axes of the conventional cell.", "The remaining notes are on the crystal's structure and ground state.", "r²SCAN+U can choose the wrong magnetic order, or give one to a crystal that really has none.", "A U can give moments to a compound with one d electron that really has none, as it does the metal SrVO₃, and VO₂, whose ions really pair."], "caution": "Some of these results are doubtful; see the notes after them.", "values": {"electron_mass_mₑ": 5.0, "electron_masses_by_direction_mₑ": {"in the ab plane": 3.6, "along c": 19}, "electron_density_of_states_mass_mₑ": 6.4, "effective_density_of_conduction_states_at_300_K_per_cm3": 4.1e+20, "conduction_bottom_at": "near k = (0.38, 0.38, 0.03)", "distance_to_the_next_conduction_band_of_its_spin_eV": 0.28, "hole_mass_mₑ": 12, "hole_masses_by_direction_mₑ": {"in the ab plane": 12, "along c": 14}, "hole_density_of_states_mass_mₑ": 20, "effective_density_of_valence_states_at_300_K_per_cm3": 2.2e+21, "valence_top_at": "X", "distance_to_the_next_valence_band_of_its_spin_eV": 0.23}, "structure": {"cell": {"a": 4.498, "c": 8.955}, "sites": [["Al", "2a", 0, 0, 0], ["V", "2a", 0, 0, 0.3317], ["Sb", "2a", 0, 0, 0.6652], ["O", "4c", 0.1896, 0.1896, 0.1627], ["O", "4c", 0.1985, 0.1985, 0.8369], ["O", "4c", 0.2003, 0.2003, 0.4958]], "relaxed_in": "r²SCAN+U (U = 1 eV on V)", "starting_structure": "a guess, made by putting other elements into another crystal's structure, and relaxing or resizing it with learned potentials"}, "ground_state": {"method": "r²SCAN+U", "program": "dft", "energy_above_hull_meV_per_atom": 0, "magnetic_order": "antiferromagnetic"}, "notes_on_the_results": {"notes": ["HSE06 puts the valence top at Γ, so the holes' masses may differ from these.", "The gap of these bands, 1.70 eV, is well under HSE06's, 3.11, but HSE06 can overstate the gaps of such compounds, so either may be the nearer."], "on_the_method": {"known_error": "We have no test on magnets or on bands as narrow as its electrons' and holes', whose masses depend strongly on the functional and the U, and whose real carriers often hop as small polarons."}}, "run_times": {"this_property": ["r²SCAN+U single point with band energies, 6 runs (18 atoms, 216 k-points, spin-polarised): from 17 s (bands at 1 k-point) to 60 s (bands at 320 k-points) on 16 vCPUs (AMD EPYC), summing to 4.1 min.", "BoltzTraP2, band interpolation and Boltzmann transport (18 atoms, 10 bands, 381 irreducible k-points): 6 s on 4 vCPUs (Intel Xeon).", "Together these used 65 vCPU-minutes."]}}